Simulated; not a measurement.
{"formula": "Zr2RuPtBi2", "space_group": "I-42d", "property": "lattice thermal conductivity", "of": {"temperature_K": 300}, "method": {"name": "the phonons' Boltzmann equation with three-phonon, four-phonon and isotope scattering, and wave-like tunnelling between branches, on forces from r²SCAN", "program": "The DFT code, phono3py 4.13 and FourPhonon 1.3, with our own scripts for the force constants", "known_error": "In our test of r²SCAN near 300 K on 44 crystals that are bonded in three dimensions, it lay typically 13% above single crystals' measured values and 50% above polycrystals', and one in ten was off by a factor of 2."}, "notes": ["The crystal is taken as perfectly ordered, and any mixing of its elements on one kind of site, as in a solid solution, would usually lower the conductivity, and greatly if their masses differ widely.", "The conductivity is a mean over directions, for the perfect lattice as it is at 0 K, whether or not that survives to this temperature.", "The force constants were fitted to the forces in 118 randomly displaced supercells, with Born charges found by perturbation theory with r²SCAN.", "The strongest bonds set the cubic forces' share, which says little of a loosely held atom.", "The carriers' medians are weighted by the heat that each mode carries, and that of the free path needn't be the product of the other two. These medians follow whichever modes still carry the heat, so more scattering can raise them.", "Branches are counted from the lowest at each wavevector.", "The phonons' mesh has 810 wavevectors, and a listed mode's share of the heat is that of all its equivalent wavevectors together. The modes nearest Γ also stand for the longer waves that the mesh misses, so their shares, and those of the lowest frequencies, depend on the mesh.", "Tunnelling between branches is in the conductivity, and is left out of the shares of the heat and of the medians.", "Wavevectors q are in the reciprocal axes of the conventional cell.", "The vibrations are calculated without spin–orbit coupling, which can shift them with such heavy atoms."], "caution": "The crystal's structure or ground state is in some doubt; see the notes after the results.", "structure": {"cell": {"a": 6.461, "c": 12.878}, "sites": [["Zr", "8d", 0.2462, 0.25, 0.125], ["Ru", "4a", 0, 0, 0], ["Pt", "4b", 0, 0, 0.5], ["Bi", "8d", 0.7591, 0.25, 0.125]], "relaxed_in": "r²SCAN", "starting_structure": "a calculated one from the Open Quantum Materials Database"}, "values": {"conductivity_W_per_m_K": 8.3, "conductivity_by_axis_W_per_m_K": {"a": 8.5, "b": 8.5, "c": 8.0}, "isotopically_pure_conductivity_W_per_m_K": 8.4, "conductivity_in_100_nm_grains_W_per_m_K": 4.4, "conductivity_by_axis_within_one_100_nm_grain_W_per_m_K": {"a": 4.5, "b": 4.5, "c": 4.1}, "frequency_below_which_heat_is_carried_in_100_nm_grains_cm-1": {"50%": 57, "90%": 109}, "percent_of_heat_by_the_lowest_three_branches_in_100_nm_grains": 69, "lattice_thermal_diffusivity_mm2_per_s": 4.7, "isochoric_heat_capacity_MJ_per_m3_K": 1.77, "heat_carriers": {"median_free_path_nm": 81, "median_speed_km_per_s": 2.1, "median_lifetime_ps": 35, "percent_of_heat_capacity_that_carries_half_the_heat": 1.3}, "frequency_below_which_heat_is_carried_cm-1": {"50%": 47, "90%": 90}, "percent_of_heat_by_frequency_cm-1": {"0 to 20": 10, "20 to 40": 30, "40 to 60": 31, "60 to 80": 17, "80 to 100": 5, "100 to 120": 2, "over 120": 5}, "percent_of_heat_by_branch": {"1": 24, "2": 28, "3": 31, "4": 4, "5": 1, "6": 1, "7 to 36": 12}, "modes_that_carry_the_most_heat": [{"branch": 3, "at": "q = (1/9, 0, 0)", "equivalent_wavevectors": 4, "frequency_cm-1": 25, "speed_km_per_s": 4.3, "lifetime_ps": 130, "percent_of_heat": 4.3}, {"branch": 3, "at": "q = (1/9, 0, 1/5)", "equivalent_wavevectors": 8, "frequency_cm-1": 33, "speed_km_per_s": 4.2, "lifetime_ps": 77, "percent_of_heat": 3.9}, {"branch": 3, "at": "q = (1/9, 1/9, 1/5)", "equivalent_wavevectors": 8, "frequency_cm-1": 41, "speed_km_per_s": 4.0, "lifetime_ps": 58, "percent_of_heat": 2.5}, {"branch": 3, "at": "q = (0, 0, 1/5)", "equivalent_wavevectors": 2, "frequency_cm-1": 23, "speed_km_per_s": 4.3, "lifetime_ps": 160, "percent_of_heat": 2.3}, {"branch": 3, "at": "q = (1/9, 1/9, 0)", "equivalent_wavevectors": 4, "frequency_cm-1": 35, "speed_km_per_s": 4.1, "lifetime_ps": 80, "percent_of_heat": 2.0}, {"branch": 3, "at": "q = (2/9, 1/9, 1/5)", "equivalent_wavevectors": 16, "frequency_cm-1": 57, "speed_km_per_s": 3.7, "lifetime_ps": 32, "percent_of_heat": 1.9}, {"branch": 1, "at": "q = (1/9, 0, 1/5)", "equivalent_wavevectors": 8, "frequency_cm-1": 17, "speed_km_per_s": 2.2, "lifetime_ps": 130, "percent_of_heat": 1.9}, {"branch": 2, "at": "q = (1/9, 0, 0)", "equivalent_wavevectors": 4, "frequency_cm-1": 13, "speed_km_per_s": 2.2, "lifetime_ps": 210, "percent_of_heat": 1.8}], "heat_capacity_weighted_anharmonic_linewidth_percent_of_frequency": 0.54, "cubic_forces_at_classical_thermal_displacements_percent_of_harmonic": 14, "four_phonon_percent_of_heat_carrying_phonons_scattering": 3, "tunnelling_percent_of_conductivity": 2}, "ground_state": {"method": "r²SCAN", "program": "dft", "energy_above_hull_meV_per_atom": 0, "magnetic_order": "none"}, "notes_on_the_results": {"notes": ["The conductivity would be 3% higher without four-phonon scattering, and unchanged in the relaxation-time approximation.", "Our own correction for the longest sound waves, which phono3py's mesh samples poorly, gives 11% of the conductivity.", "The grains' walls are taken to scatter every phonon. The conductivity in grains includes 0.16 W/(m K) of tunnelling, which was calculated again with the walls' scattering added to the modes' widths. The values by axis within one grain include tunnelling.", "By the fitted force constants, the lowest optical mode at Γ is 78 cm⁻¹, moving the atoms mostly perpendicular to c, with 63% of its kinetic energy on Bi and 24% on Pt; and the lowest mode of the waves that double the cell, at the zone-boundary point q = (0, 0, 1), is 51 cm⁻¹, moving the atoms mostly perpendicular to c, with 51% of its kinetic energy on Bi, 22% on Pt, 16% on Zr and 11% on Ru. A mode can be low because its atoms are heavy, so these shares needn't show which atom is held most loosely.", "A separate calculation of its harmonic spectrum, by frozen waves, found no imaginary mode at its own wavevectors.", "The remaining notes are on the crystal's structure and ground state.", "Spin–orbit coupling narrows the gap in r²SCAN little, if at all. In our tests on such compounds of Pb, Bi or Po, that gap was typically 20 to 30% narrower than HSE06's, which may itself be too wide."]}, "run_times": {"this_property": ["Drawing of randomly displaced supercells: 1 s on 4 vCPUs (Intel Xeon).", "r²SCAN single point, 94 runs: from 11 s (48 atoms, 2×2×2 k-mesh) to 42 s (60 atoms, 12 k-points) on 16 vCPUs (AMD EPYC), summing to 32 min.", "r²SCAN single point, 28 runs: from 27 s (36 atoms, 6 k-points) to 40 s (36 atoms, 2×2×2 k-mesh) on 4 vCPUs (AMD EPYC), summing to 16 min.", "r²SCAN DFPT permittivity and Born charges with their ground state (12 atoms, 5×5×5 k-mesh, further k-points of its own for the field's response): 75 s on 16 vCPUs (AMD EPYC).", "phono3py and FourPhonon, phonon Boltzmann transport with three-phonon scattering and randomly sampled four-phonon processes, after a fit of force constants to given forces (12 atoms, 810 three-phonon q-points): 4.0 min on 16 vCPUs (AMD EPYC).", "Together these used 11 vCPU-hours."]}}